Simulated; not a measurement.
{"formula": "HfPN3", "space_group": "C2/c", "property": "quasiparticle band gap", "method": {"name": "G₀W₀ from r²SCAN, without phonons or spin–orbit coupling, but for the values that name the coupling", "program": "dft", "known_error": "In our tests on nine chalcogenides, nitrides and silicides of early transition metals, G₀W₀ from r²SCAN missed the measured gap by 0.15 eV on average, and was usually too wide."}, "notes": ["For the gap with spin–orbit coupling, each band edge is moved as the coupling moves it in r²SCAN.", "Excitons absorb light below this gap: by some tens of meV in a covalent semiconductor, by up to several tenths of an eV in an oxide, and by 1 to 4 eV where molecular ions or separate groups, such as NO₂⁻ or VO₄³⁻, hold them.", "The DFT code gives the quasiparticle levels, and our own scripts extrapolate them in plane waves and k-points and interpolate them onto a denser mesh of k-points.", "Coordinates of k are in the reciprocal axes of the conventional cell."], "caution": "The crystal's structure or ground state is in some doubt; see the notes after the results.", "values": {"band_gap_eV": 3.79, "gap_type": "indirect", "valence_top_at": "zone-boundary point k = (1, 0, 0)", "conduction_bottom_at": "near k = (0.16, 0, −0.41)", "least_direct_gap_eV": 4.3, "least_direct_gap_at": "near k = (0.11, 0, −0.42)", "numerical_error_eV": 0.08, "quasiparticle_weight_at_valence_top": 0.78, "quasiparticle_weight_at_conduction_bottom": 0.82, "gap_between_the_same_states_in_r²SCAN_eV": 2.74, "gap_between_the_same_states_with_bare_exchange_eV": 11.0, "band_gap_with_spin_orbit_eV": 3.8, "least_direct_gap_with_spin_orbit_eV": 4.3}, "structure": {"cell": {"a": 9.774, "b": 8.764, "c": 5.234, "beta": 105.22}, "sites": [["Hf", "4e", 0, 0.1021, 0.25], ["Hf", "4e", 0, 0.6748, 0.25], ["P", "8f", 0.2095, 0.4068, 0.2553], ["N", "8f", 0.1202, 0.1048, 0.6546], ["N", "8f", 0.1282, 0.2561, 0.1327], ["N", "8f", 0.1428, 0.4677, 0.5044]], "relaxed_in": "r²SCAN", "starting_structure": "a guess, made by putting other elements into another crystal's structure, and relaxing or resizing it with learned potentials"}, "ground_state": {"method": "r²SCAN", "program": "dft", "energy_above_hull_meV_per_atom": 0, "band_gap_eV": 2.74, "band_gap_with_spin_orbit_eV": 2.74, "magnetic_order": "none"}, "notes_on_the_results": {"notes": ["On 32 k-points, with the screening and the empty bands cut off at 100 eV, G₀W₀'s gap is an unconverged 3.48 eV. Extrapolating the mesh, from 16 and 32 points, changes that by 0.00 eV. Extrapolating the basis, by runs with harder PAW files and cutoffs of up to 260 eV on a coarser mesh, and by a remainder that is fitted to higher cutoffs in small cells, changes it by +0.31 eV. An edge lies between the mesh's points, where the correction is interpolated. The numerical error is about ±0.08 eV, mostly from the basis.", "Spin–orbit coupling changes r²SCAN's gap by under 0.02 eV.", "The remaining notes are on the crystal's structure and ground state.", "Started from a learned potential's guess instead, DFT relaxes the crystal into another form, with space group C2/c and 11.52 Å³ per atom, which is 8 meV per atom lower, and which the energy above the hull doesn't count."]}, "run_times": {"this_property": ["G₀W₀@r²SCAN quasiparticle energies with their ground state, 4 runs (20 atoms): from 7 s (2 k-points, 583 bands, 100 eV screening cutoff) to 41 s (2 k-points, 1,133 bands, 165 eV screening cutoff) on 4 vCPUs, summing to 94 s.", "G₀W₀@r²SCAN quasiparticle energies with their ground state, 2 runs (20 atoms): 28 s (2 k-points, 2,151 bands, 260 eV screening cutoff) and 34 s (32 k-points, 583 bands, 100 eV screening cutoff) on 16 vCPUs (AMD EPYC).", "r²SCAN single point with band energies, 2 runs (20 atoms, 48 k-points): 7 s (bands at 3 k-points) and 9 s (bands at 11 k-points) on 4 vCPUs (AMD EPYC).", "r²SCAN+SOC single point with band energies (20 atoms, 48 k-points, with a search for the band edges over many further k-points): 18 s on 16 vCPUs (AMD EPYC).", "Together these used 29 vCPU-minutes."]}}